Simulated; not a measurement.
{"formula": "C10H22O4SeSn2", "space_group": "P-1", "property": "spin–orbit splittings at the band edges", "method": {"name": "r²SCAN with spin–orbit coupling", "program": "dft", "known_error": "In our tests on 11 semiconductors with no atom heavier than tellurium, r²SCAN's split-off energies were typically 5% under the measured ones (in Carrier and Wei, arXiv:cond-mat/0403409), while its gaps are usually too narrow, and its spin splittings have had only one test against measurement (Sakano et al., arXiv:1205.3005)."}, "notes": ["The bands, and so the gap, were made self-consistent with spin–orbit coupling, with no atom moved.", "The crystal has an inversion, which with time reversal keeps every level twofold, so no band's spins are split.", "Coordinates of k are in the reciprocal axes of the conventional cell.", "The remaining notes are on the crystal's structure and ground state.", "The gap in r²SCAN+rVV10 is typically 20 to 30% too narrow, by our tests."], "values": {"r²SCAN_gap_without_the_coupling_eV": 4.04, "r²SCAN_gap_with_the_coupling_eV": 4.04, "valence_top_at": "near k = (0, 0.33, −0.33)", "conduction_bottom_at": "near k = (−0.04, 0.25, 0.21)", "valence_spin_splitting_meV": 0, "valence_spin_splitting_coefficient_α_eV_Å": 0, "conduction_spin_splitting_meV": 0, "conduction_spin_splitting_coefficient_α_eV_Å": 0}, "structure": {"cell": {"a": 8.093, "b": 9.909, "c": 10.769, "alpha": 99.57, "beta": 100.98, "gamma": 110.69}, "sites": [["Sn", "2i", 0.1286, 0.4675, 0.2924], ["Sn", "2i", 0.3024, 0.097, 0.7596], ["H", "2i", 0.0788, 0.6023, 0.953], ["H", "2i", 0.0575, 1.0026, 0.2535], ["H", "2i", 0.0493, 0.7074, 0.2742], ["H", "2i", 0.0639, 0.9864, 0.8974], ["H", "2i", 0.0254, 0.7562, 0.9291], ["H", "2i", 0.0626, 0.1612, 0.8769], ["H", "2i", 0.1276, 0.2467, 0.405], ["H", "2i", 0.1385, 0.3998, 0.0381], ["H", "2i", 0.1392, -0.0146, 0.4981], ["H", "2i", 0.1221, 0.7133, 0.441], ["H", "2i", 0.1697, 0.4081, 0.5288], ["H", "2i", 0.2881, 0.7698, 0.3518], ["H", "2i", 0.3505, 0.3931, 0.4637], ["H", "2i", 0.3713, 1.0088, 0.5314], ["H", "2i", 0.3495, 0.7272, 0.1054], ["H", "2i", 0.362, 0.592, 0.8801], ["H", "2i", 0.3158, 0.1672, 0.5297], ["H", "2i", 0.3612, 0.9088, 0.1648], ["H", "2i", 0.4241, 0.666, 0.5885], ["H", "2i", 0.4215, 0.391, 0.0321], ["H", "2i", 0.436, 0.8689, 0.0237], ["H", "2i", 0.4992, 0.8643, 0.6418], ["C", "2i", 0.0305, 0.3646, 0.0874], ["C", "2i", 0.0643, 0.0561, 0.8292], ["C", "2i", 0.151, 0.6921, 0.3466], ["C", "2i", 0.204, 0.3668, 0.4412], ["C", "2i", 0.262, 0.7365, 0.6999], ["C", "2i", 0.2784, 0.0604, 0.5545], ["C", "2i", 0.4291, 0.8455, 0.1184], ["C", "2i", 0.4407, 0.7586, 0.667], ["C", "2i", 0.4657, 0.4438, 0.7869], ["C", "2i", 0.4941, 0.5939, 0.87], ["O", "2i", 0.1567, 0.6016, 0.6853], ["O", "2i", 0.2234, 0.8447, 0.7412], ["O", "2i", 0.3328, 0.3359, 0.8], ["O", "2i", 0.432, 0.5724, 0.2826], ["Se", "2i", 0.3726, 0.2261, 0.1783]], "relaxed_in": "r²SCAN+rVV10", "starting_structure": "a measured one from the Crystallography Open Database"}, "ground_state": {"method": "r²SCAN+rVV10", "program": "dft", "energy_above_hull_meV_per_atom": 173, "magnetic_order": "none"}, "notes_on_the_results": {"notes": ["Without the coupling, neither edge is a threefold level that lies clear of the other bands, so no split-off energy is given.", "The remaining notes are on the crystal's structure and ground state.", "Its volume ends 10% smaller and its cell's c ends 6% shorter than in the measured structure from which it began. The calculation leaves out thermal and zero-point expansion."]}, "run_times": {"this_property": ["r²SCAN single point, 2 runs (78 atoms): 18 s (18 k-points) and 53 s (60 k-points) on 16 vCPUs.", "r²SCAN single point with band energies, 2 runs (78 atoms, 18 k-points): 39 s (bands at 39 k-points) and 52 s (bands at 96 k-points) on 16 vCPUs (AMD EPYC).", "r²SCAN+SOC single point with band energies (78 atoms, 18 k-points, with a search for the band edges over many further k-points): 49 s on 16 vCPUs (AMD EPYC).", "Together these used 56 vCPU-minutes."]}}